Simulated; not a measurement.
{"formula": "NaAmO2(CO3)", "space_group": "P6_3/mmc", "property": "effective masses", "method": {"name": "r²SCAN without spin–orbit coupling or phonons, as the bare bands' conductivity masses, averaged over each edge's carriers at 300 K", "program": "The DFT code and BoltzTraP2 26.3.1", "known_error": "Our tests don't cover masses that fail their checks, or that are from a gap under 0.1 eV."}, "notes": ["Carrier masses, by BoltzTraP2 on the DFT code's bands in r²SCAN without spin–orbit coupling, whose gap is 0.08 eV. They are averaged over the carriers in all of a band edge's valleys at 300 K, with one relaxation time, and over magnetic domains. Below, k is in the reciprocal axes of the conventional cell. The figures in these notes are only a guide, and aren't given as values.", "In reality an actinide's 5f bands are much changed by spin–orbit coupling and by correlation, which are left out, so the figures for any edge that is made of them are only a rough guide.", "The remaining notes are on the crystal's structure and ground state.", "Nearly all the compounds of Am from which the hull is built are copies of like elements' compounds, so a missing competing phase is likelier than usual.", "A partly filled 5f shell has several states in r²SCAN, and a calculation can end in one that is up to 0.1 eV per atom above the lowest, with another gap and another ranking of the magnetic orders. In our tests against measurement, r²SCAN bound trivalent americium too weakly, by about 0.8 eV for each Am atom, and tetravalent by 0.4. So it can make americium divalent where it really isn't.", "r²SCAN puts the filled 5f levels of americium too high and the empty ones too low, so the real gap may be much wider than r²SCAN's, as it was by 1.5 to 2 eV in our tests of three dioxides.", "The ground state's two gaps alone don't show whether spin–orbit coupling has inverted the bands.", "r²SCAN can choose the wrong magnetic order, or give one to a crystal that really has none."], "caution": "Some of these results are doubtful; see the notes after them.", "structure": {"cell": {"a": 5.078, "c": 9.183}, "sites": [["Na", "2a", 0, 0, 0], ["Am", "2c", "1/3", "2/3", 0.25], ["C", "2d", "1/3", "2/3", 0.75], ["O", "4f", "1/3", "2/3", 0.0545], ["O", "6h", 0.8128, 0.6256, 0.25]], "relaxed_in": "r²SCAN", "starting_structure": "a guess, made by putting other elements into a known structure and scaling its cell"}, "values": {"electron_mass_mₑ": null, "hole_mass_mₑ": null}, "ground_state": {"method": "r²SCAN", "program": "dft", "energy_above_hull_meV_per_atom": 79, "magnetic_order": "ferromagnetic", "kind_of_order_is_decided_in_this_method": false}, "notes_on_the_results": {"notes": ["Electrons, whose edge lies at a point near k = (0.29, 0.29, 0): 9.16 mₑ in the ab plane and 2.63 along c, with a harmonic mean of 5.01. Their density-of-states mass, that of one band with both spins which would hold as many carriers as all their valleys do, is 5.29 mₑ. At the edge's own wavevector, the next band of its spin lies 0.13 eV higher. Among the states within 0.1 eV of the edge, that vertical distance falls to zero. The other spin's edge lies about 1.83 eV higher.", "Holes, whose edge lies at Γ: 1.25 mₑ in the ab plane and 18.0 along c, with a harmonic mean of 1.81. Their density-of-states mass, that of one band with both spins which would hold as many carriers as all their valleys do, is 1.76 mₑ. At the edge's own wavevector, the next band of its spin lies 0.09 eV lower. Among the states within 0.1 eV of the edge, that vertical distance falls to zero. The other spin's edge lies about 2.52 eV lower.", "With a gap under 0.1 eV the masses are unsure, since a slight error in the levels could close it, or change a light mass greatly.", "The remaining notes are on the crystal's structure and ground state.", "Another structure of this formula, one built by analogy with a form of NaNpCO₅, in space group Pmn2_1, lies 11 meV per atom below the crystal.", "The ground state's moments on americium are the spins alone, without the orbital moments that spin–orbit coupling brings. The real moments on americium, and their order, may be quite different, or they may vanish.", "The magnetic order is undecided, since the lowest states are too close to rank with confidence.", "A distortion to a lower symmetry strains the crystal by up to 1.0% and shifts atoms by up to 0.02 Å, which is averaged out in the structure that is given."]}, "run_times": {"this_property": ["r²SCAN single point with band energies, 6 runs (16 atoms, 500 k-points, spin-polarised): from 62 s (bands at 1 k-point) to 2.4 min (bands at 273 k-points) on 16 vCPUs (Intel Xeon), summing to 11 min.", "BoltzTraP2, band interpolation and Boltzmann transport (16 atoms, 6 bands, 483 irreducible k-points): 5 s on 4 vCPUs (AMD EPYC).", "Together these used 3.0 vCPU-hours."]}}